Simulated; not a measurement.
{"formula": "Sc3TeS", "space_group": "P2_1/m", "property": "plasma frequency and Fermi velocity", "method": {"name": "r²SCAN", "program": "The DFT code and BoltzTraP2 26.3.1", "known_error": "In our tests on 28 metals, its plasma frequencies missed the measured ones by 13% in the median and were mostly too high, most of all in the magnets Fe and FeSn, at 1.7 and 2.6 times the measured."}, "notes": ["BoltzTraP2 interpolated the bands from 712 irreducible k-points. The sums over the Fermi surface are at 300 K, without spin–orbit coupling. The plasma frequency is Drude's, unscreened. All electrons are taken to have one mean free path λ, which isn't calculated. Correlations that make electrons heavier are left out."], "structure": {"cell": {"a": 6.282, "b": 3.847, "c": 8.806, "beta": 94.4}, "sites": [["Sc", "2e", 0.0145, 0.25, 0.1626], ["Sc", "2e", 0.1998, 0.25, 0.5856], ["Sc", "2e", 0.5209, 0.25, 0.1567], ["Te", "2e", 0.7088, 0.25, 0.6597], ["S", "2e", 0.2373, 0.25, 0.9231]], "relaxed_in": "r²SCAN", "starting_structure": "a calculated one from the Alexandria database"}, "values": {"plasma_frequency_eV": 2.23, "rms_fermi_velocity_1e5_m_per_s": 2.5, "resistivity_times_mean_free_path_1e-16_ohm_m2": 25.8, "lowest_plasma_frequency_eV": 1.72, "highest_plasma_frequency_eV": 2.7, "resistivity_times_mean_free_path_along_best_axis_1e-16_ohm_m2": 18.8, "resistivity_times_mean_free_path_along_worst_axis_1e-16_ohm_m2": 40.2}, "ground_state": {"method": "r²SCAN", "program": "dft", "energy_above_hull_meV_per_atom": 94, "magnetic_order": "none"}, "notes_on_the_results": {"notes": ["The plasma frequency is 2.70 eV along b, 2.17 at 7° from a and 1.72 at 7° from the normal to the ab plane, with a root mean square of 2.23. On their own k-mesh, these sums have 0.65 states per eV and atom at the Fermi level.", "The resistivity times λ is 18.8 × 10⁻¹⁶ Ω m² along b, 26.3 at 7° from a and 40.2 at 7° from the normal to the ab plane, with a harmonic mean of 25.8."]}, "run_times": {"this_property": ["r²SCAN single point with band energies, 5 runs (10 atoms, 200 k-points): from 11 s (bands at 105 k-points) to 23 s (bands at 712 k-points) on 16 vCPUs (AMD EPYC), summing to 84 s.", "BoltzTraP2, band interpolation and Boltzmann transport, 3 runs (10 atoms, 6 bands): from 2 s (278 irreducible k-points) to 4 s (712 irreducible k-points) on 4 vCPUs (AMD EPYC), summing to 9 s.", "Together these used 23 vCPU-minutes."]}}